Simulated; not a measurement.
{"formula": "Nb2SeS3", "space_group": "P3m1", "property": "a calculation that gave no result", "of": {"calculation": "magnetocrystalline anisotropy", "settings": {"functional": "r2SCAN", "self-consistent": false}}, "method": {"name": "magnetocrystalline anisotropy, for the crystal as relaxed in r²SCAN+rVV10", "program": "dft"}, "notes": ["The remaining notes are on the crystal's structure and ground state.", "r²SCAN+rVV10 can give a metal moments that are too large, or that the real one lacks, and can choose the wrong order."], "caution": "The crystal's structure or ground state is in some doubt; see the notes after the results.", "structure": {"cell": {"a": 3.377, "c": 12.295}, "sites": [["Nb", "1a", 0, 0, 0], ["Nb", "1a", 0, 0, 0.4853], ["Se", "1b", "1/3", "2/3", 0.6258], ["S", "1b", "1/3", "2/3", 0.3621], ["S", "1c", "2/3", "1/3", 0.1257], ["S", "1c", "2/3", "1/3", 0.8741]], "relaxed_in": "r²SCAN+rVV10", "starting_structure": "a calculated one from the Open Quantum Materials Database"}, "ground_state": {"method": "r²SCAN+rVV10", "program": "dft", "energy_above_hull_meV_per_atom": 11, "magnetic_order": "ferromagnetic", "kind_of_order_is_decided_in_this_method": false}, "notes_on_the_results": {"notes": ["The anisotropy is not settled, since the spins' response to spin–orbit coupling could not be solved.", "The remaining notes are on the crystal's structure and ground state.", "The magnetic order is undecided, since the lowest states are too close to rank with confidence."]}, "run_times": {"this_calculation": ["r²SCAN single point with force-theorem magnetic anisotropy, stopped by an error (6 atoms, 363 k-points, spin-polarised): 26 s on 16 vCPUs (AMD EPYC)."]}}